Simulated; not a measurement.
{"material": "amorphous Ge₀.₈Al₀.₂O₁.₉ on 4H-SiC", "family": "amorphous insulators on GaN and silicon carbide", "design": {"channel": "4H-SiC", "host": "Ge", "guest": "Al", "share": 0.2, "nitrogen": 0}, "what": "one periodic stack of amorphous Ge₀.₈Al₀.₂O₁.₉ and 4H-SiC(0001), with two interfaces", "formula": "Al8C120Ge32H24O88Si120", "method": "Quenched from the melt with the learned potential PET-MAD, and partly relaxed in r²SCAN with the channel's inner planes held. The barriers use this stack's line-up, HSE06 edges for the channel, and dielectric-dependent PBE0 edges for the vibrating glass. The channel is two mirrored halves, whose backs are capped with hydrogen and face each other across a gap.", "check_against_measurements": {"summary": "Barriers for holes were compared with 18 photoemission values from three groups, mostly of simple oxides on GaN. A change of insulator within one group's values was 0.63 eV off, against 1.03 eV for predicting no change, but among the metal oxides alone it was hardly better than predicting no change. Barriers for electrons failed the same check (1.6 eV off, no better than no change), and oxynitrides, the interface's own dipole and the other properties are unchecked.", "properties": {"barrier for holes": {"bar": "missed, with an error in a change of 0.63 eV, where 0.5 was allowed and predicting no change gives 1.03", "least_change_taken_as_resolved": "0.65 eV"}}, "failed": {"barrier for electrons": "an error in a change of 1.63 eV, against a bar of 0.50 and 1.60 for predicting no change"}}, "known_limit": "Against 12 measured cases on GaN and SiC, ten of this method's conduction edges were within about 0.8 eV, as often high as low. MgO's was about 3 eV too low, and that of an oxide of Al and Ti 1.5 eV too high. So a change in the barrier for electrons between insulators was no better than predicting none.", "caveats": ["By our own rule, a cell is partly crystallised if its cations' strongest Bragg peak is over half a perfect crystal's. Glassy ones have 0.15 to 0.4 of it, and some lie between.", "The hybrid's gaps of these glasses can miss those of real films by about 2 eV either way. Silica's is 9.9 eV against a measured 8.9 (Afanas'ev and Stesmans, 2000), and MgO's barriers on GaN are 2.3 eV for holes and 0.1 for electrons, against a measured 1.2 and 2.8 (Supardan and colleagues, 2019)."], "quench_ps": 14.1, "partly_crystallised": false, "strongest_bragg_peak_of_the_cations": 0.195, "barriers_ev": {"electrons": 0.816, "holes": 2.607}, "r2scan_gap_at_one_k_point_ev": 2.656, "largest_force_left_ev_angstrom": 0.079, "structure_from_learned_potential": {"lattice_angstrom": [[9.228, 5.328, 0.0], [-9.228, 5.328, 0.0], [0.0, 0.0, 46.746]], "sites_fractional": [["Si", 0.9971, 0.4954, 0.5876], ["Si", 0.1648, 0.8383, 0.5862], ["Si", 0.9934, 0.0, 0.5865], ["Si", 0.1639, 0.3293, 0.5871], ["Si", 0.3345, 0.6736, 0.588], ["Si", 0.3352, 0.1646, 0.5856], ["Si", 0.5006, 0.4981, 0.5881], ["Si", 0.6673, 0.836, 0.5846], ["Si", 0.4986, 0.9985, 0.5853], ["Si", 0.6659, 0.3364, 0.5868], ["Si", 0.8355, 0.6716, 0.5874], ["Si", 0.8306, 0.1663, 0.5848], ["C", 0.1642, 0.6675, 0.5745], ["C", 0.3328, 0.9993, 0.5717], ["C", 0.1659, 0.1645, 0.5735], ["C", 0.3328, 0.5014, 0.5755], ["C", 0.4994, 0.8331, 0.5719], ["C", 0.4991, 0.3339, 0.5728], ["C", 0.6657, 0.6656, 0.5736], ["C", 0.832, 0.0021, 0.5713], ["C", 0.6651, 0.1692, 0.573], ["C", 0.8335, 0.5028, 0.5737], ["C", 0.9979, 0.836, 0.5728], ["C", 0.9999, 0.3318, 0.5725], ["Si", 0.1661, 0.6667, 0.5333], ["Si", 0.3331, 0.9997, 0.532], ["Si", 0.1662, 0.1661, 0.5328], ["Si", 0.3334, 0.5005, 0.5336], ["Si", 0.4994, 0.8329, 0.5322], ["Si", 0.5, 0.3337, 0.5325], ["Si", 0.6663, 0.6658, 0.5329], ["Si", 0.8334, 0.0005, 0.5317], ["Si", 0.6663, 0.1674, 0.5325], ["Si", 0.8335, 0.5008, 0.533], ["Si", 0.9994, 0.8336, 0.5325], ["Si", 0.0002, 0.3332, 0.5324], ["C", 0.1667, 0.5, 0.519], ["C", 0.3333, 0.8333, 0.519], ["C", 0.1667, 1.0, 0.519], ["C", 0.3333, 0.3333, 0.519], ["C", 0.5, 0.6667, 0.519], ["C", 0.5, 0.1667, 0.519], ["C", 0.6667, 0.5, 0.519], ["C", 0.8333, 0.8333, 0.519], ["C", 0.6667, 1.0, 0.519], ["C", 0.8333, 0.3333, 0.519], ["C", 0.0, 0.6667, 0.519], ["C", 0.0, 0.1667, 0.519], ["Si", 0.1667, 0.5, 0.4785], ["Si", 0.3333, 0.8333, 0.4785], ["Si", 0.1667, 1.0, 0.4785], ["Si", 0.3333, 0.3333, 0.4785], ["Si", 0.5, 0.6667, 0.4785], ["Si", 0.5, 0.1667, 0.4785], ["Si", 0.6667, 0.5, 0.4785], ["Si", 0.8333, 0.8333, 0.4785], ["Si", 0.6667, 1.0, 0.4785], ["Si", 0.8333, 0.3333, 0.4785], ["Si", 0.0, 0.6667, 0.4785], ["Si", 0.0, 0.1667, 0.4785], ["C", 0.1667, 0.6667, 0.465], ["C", 0.3333, 0.0, 0.465], ["C", 0.1667, 0.1667, 0.465], ["C", 0.3333, 0.5, 0.465], ["C", 0.5, 0.8333, 0.465], ["C", 0.5, 0.3333, 0.465], ["C", 0.6667, 0.6667, 0.465], ["C", 0.8333, 0.0, 0.465], ["C", 0.6667, 0.1667, 0.465], ["C", 0.8333, 0.5, 0.465], ["C", 0.0, 0.8333, 0.465], ["C", 0.0, 0.3333, 0.465], ["Si", 0.1667, 0.6667, 0.4246], ["Si", 0.3333, 0.0, 0.4246], ["Si", 0.1667, 0.1667, 0.4246], ["Si", 0.3333, 0.5, 0.4246], ["Si", 0.5, 0.8333, 0.4246], ["Si", 0.5, 0.3333, 0.4246], ["Si", 0.6667, 0.6667, 0.4246], ["Si", 0.8333, 0.0, 0.4246], ["Si", 0.6667, 0.1667, 0.4246], ["Si", 0.8333, 0.5, 0.4246], ["Si", 0.0, 0.8333, 0.4246], ["Si", 0.0, 0.3333, 0.4246], ["C", 1.0, 0.5, 0.4113], ["C", 0.1667, 0.8333, 0.4113], ["C", 0.0, 0.0, 0.4113], ["C", 0.1667, 0.3333, 0.4113], ["C", 0.3333, 0.6667, 0.4113], ["C", 0.3333, 0.1667, 0.4113], ["C", 0.5, 0.5, 0.4113], ["C", 0.6667, 0.8333, 0.4113], ["C", 0.5, 1.0, 0.4113], ["C", 0.6667, 0.3333, 0.4113], ["C", 0.8333, 0.6667, 0.4113], ["C", 0.8333, 0.1667, 0.4113], ["Si", 1.0, 0.5, 0.3708], ["Si", 0.1667, 0.8333, 0.3708], ["Si", 0.0, 0.0, 0.3708], ["Si", 0.1667, 0.3333, 0.3708], ["Si", 0.3333, 0.6667, 0.3708], ["Si", 0.3333, 0.1667, 0.3708], ["Si", 0.5, 0.5, 0.3708], ["Si", 0.6667, 0.8333, 0.3708], ["Si", 0.5, 1.0, 0.3708], ["Si", 0.6667, 0.3333, 0.3708], ["Si", 0.8333, 0.6667, 0.3708], ["Si", 0.8333, 0.1667, 0.3708], ["C", 0.1667, 0.6667, 0.3573], ["C", 0.3333, 0.0, 0.3573], ["C", 0.1667, 0.1667, 0.3573], ["C", 0.3333, 0.5, 0.3573], ["C", 0.5, 0.8333, 0.3573], ["C", 0.5, 0.3333, 0.3573], ["C", 0.6667, 0.6667, 0.3573], ["C", 0.8333, 0.0, 0.3573], ["C", 0.6667, 0.1667, 0.3573], ["C", 0.8333, 0.5, 0.3573], ["C", 0.0, 0.8333, 0.3573], ["C", 0.0, 0.3333, 0.3573], ["H", 0.1667, 0.6667, 0.3344], ["H", 0.3333, 0.0, 0.3344], ["H", 0.1667, 0.1667, 0.3344], ["H", 0.3333, 0.5, 0.3344], ["H", 0.5, 0.8333, 0.3344], ["H", 0.5, 0.3333, 0.3344], ["H", 0.6667, 0.6667, 0.3344], ["H", 0.8333, 0.0, 0.3344], ["H", 0.6667, 0.1667, 0.3344], ["H", 0.8333, 0.5, 0.3344], ["H", 0.0, 0.8333, 0.3344], ["H", 0.0, 0.3333, 0.3344], ["Si", 0.9964, 0.5051, 0.9993], ["Si", 0.162, 0.829, 0.9979], ["Si", 0.0108, 0.0085, 0.0004], ["Si", 0.1717, 0.3493, 0.9976], ["Si", 0.3376, 0.6727, 0.0007], ["Si", 0.3354, 0.1701, 0.0008], ["Si", 0.5018, 0.5054, 0.0012], ["Si", 0.6721, 0.8404, 0.0011], ["Si", 0.5004, 0.0023, 0.0008], ["Si", 0.6656, 0.3328, 0.0006], ["Si", 0.8256, 0.6652, 0.0003], ["Si", 0.8358, 0.1694, 0.0005], ["C", 0.1667, 0.6679, 0.0131], ["C", 0.3296, 0.9982, 0.0129], ["C", 0.1723, 0.1789, 0.0127], ["C", 0.3358, 0.5055, 0.0137], ["C", 0.5036, 0.8385, 0.0137], ["C", 0.5014, 0.3367, 0.0139], ["C", 0.6662, 0.6715, 0.0144], ["C", 0.8402, 0.0053, 0.0137], ["C", 0.668, 0.1681, 0.014], ["C", 0.83, 0.5011, 0.0136], ["C", 0.9981, 0.8333, 0.0123], ["C", 0.0011, 0.3391, 0.0121], ["Si", 0.1664, 0.667, 0.0535], ["Si", 0.332, 0.9989, 0.0536], ["Si", 0.1678, 0.1697, 0.0535], ["Si", 0.3332, 0.5003, 0.0539], ["Si", 0.5005, 0.8342, 0.0541], ["Si", 0.5002, 0.3338, 0.0541], ["Si", 0.6667, 0.6675, 0.0543], ["Si", 0.8347, 0.0009, 0.054], ["Si", 0.667, 0.167, 0.0541], ["Si", 0.8327, 0.5, 0.0539], ["Si", 0.9998, 0.8331, 0.0533], ["Si", 0.0006, 0.3346, 0.0533], ["C", 0.1667, 0.5, 0.0672], ["C", 0.3333, 0.8333, 0.0672], ["C", 0.1667, 1.0, 0.0672], ["C", 0.3333, 0.3333, 0.0672], ["C", 0.5, 0.6667, 0.0672], ["C", 0.5, 0.1667, 0.0672], ["C", 0.6667, 0.5, 0.0672], ["C", 0.8333, 0.8333, 0.0672], ["C", 0.6667, 1.0, 0.0672], ["C", 0.8333, 0.3333, 0.0672], ["C", 0.0, 0.6667, 0.0672], ["C", 0.0, 0.1667, 0.0672], ["Si", 0.1667, 0.5, 0.1077], ["Si", 0.3333, 0.8333, 0.1077], ["Si", 0.1667, 1.0, 0.1077], ["Si", 0.3333, 0.3333, 0.1077], ["Si", 0.5, 0.6667, 0.1077], ["Si", 0.5, 0.1667, 0.1077], ["Si", 0.6667, 0.5, 0.1077], ["Si", 0.8333, 0.8333, 0.1077], ["Si", 0.6667, 1.0, 0.1077], ["Si", 0.8333, 0.3333, 0.1077], ["Si", 0.0, 0.6667, 0.1077], ["Si", 0.0, 0.1667, 0.1077], ["C", 0.1667, 0.6667, 0.1212], ["C", 0.3333, 0.0, 0.1212], ["C", 0.1667, 0.1667, 0.1212], ["C", 0.3333, 0.5, 0.1212], ["C", 0.5, 0.8333, 0.1212], ["C", 0.5, 0.3333, 0.1212], ["C", 0.6667, 0.6667, 0.1212], ["C", 0.8333, 0.0, 0.1212], ["C", 0.6667, 0.1667, 0.1212], ["C", 0.8333, 0.5, 0.1212], ["C", 0.0, 0.8333, 0.1212], ["C", 0.0, 0.3333, 0.1212], ["Si", 0.1667, 0.6667, 0.1616], ["Si", 0.3333, 0.0, 0.1616], ["Si", 0.1667, 0.1667, 0.1616], ["Si", 0.3333, 0.5, 0.1616], ["Si", 0.5, 0.8333, 0.1616], ["Si", 0.5, 0.3333, 0.1616], ["Si", 0.6667, 0.6667, 0.1616], ["Si", 0.8333, 0.0, 0.1616], ["Si", 0.6667, 0.1667, 0.1616], ["Si", 0.8333, 0.5, 0.1616], ["Si", 0.0, 0.8333, 0.1616], ["Si", 0.0, 0.3333, 0.1616], ["C", 1.0, 0.5, 0.1749], ["C", 0.1667, 0.8333, 0.1749], ["C", 0.0, 0.0, 0.1749], ["C", 0.1667, 0.3333, 0.1749], ["C", 0.3333, 0.6667, 0.1749], ["C", 0.3333, 0.1667, 0.1749], ["C", 0.5, 0.5, 0.1749], ["C", 0.6667, 0.8333, 0.1749], ["C", 0.5, 1.0, 0.1749], ["C", 0.6667, 0.3333, 0.1749], ["C", 0.8333, 0.6667, 0.1749], ["C", 0.8333, 0.1667, 0.1749], ["Si", 1.0, 0.5, 0.2154], ["Si", 0.1667, 0.8333, 0.2154], ["Si", 0.0, 0.0, 0.2154], ["Si", 0.1667, 0.3333, 0.2154], ["Si", 0.3333, 0.6667, 0.2154], ["Si", 0.3333, 0.1667, 0.2154], ["Si", 0.5, 0.5, 0.2154], ["Si", 0.6667, 0.8333, 0.2154], ["Si", 0.5, 1.0, 0.2154], ["Si", 0.6667, 0.3333, 0.2154], ["Si", 0.8333, 0.6667, 0.2154], ["Si", 0.8333, 0.1667, 0.2154], ["C", 0.1667, 0.6667, 0.2289], ["C", 0.3333, 0.0, 0.2289], ["C", 0.1667, 0.1667, 0.2289], ["C", 0.3333, 0.5, 0.2289], ["C", 0.5, 0.8333, 0.2289], ["C", 0.5, 0.3333, 0.2289], ["C", 0.6667, 0.6667, 0.2289], ["C", 0.8333, 0.0, 0.2289], ["C", 0.6667, 0.1667, 0.2289], ["C", 0.8333, 0.5, 0.2289], ["C", 0.0, 0.8333, 0.2289], ["C", 0.0, 0.3333, 0.2289], ["H", 0.1667, 0.6667, 0.2518], ["H", 0.3333, 0.0, 0.2518], ["H", 0.1667, 0.1667, 0.2518], ["H", 0.3333, 0.5, 0.2518], ["H", 0.5, 0.8333, 0.2518], ["H", 0.5, 0.3333, 0.2518], ["H", 0.6667, 0.6667, 0.2518], ["H", 0.8333, 0.0, 0.2518], ["H", 0.6667, 0.1667, 0.2518], ["H", 0.8333, 0.5, 0.2518], ["H", 0.0, 0.8333, 0.2518], ["H", 0.0, 0.3333, 0.2518], ["Ge", 0.043, 0.6577, 0.9389], ["O", 0.697, 0.9733, 0.7151], ["Ge", 0.4196, 0.4239, 0.8447], ["O", 0.7689, 0.4723, 0.8277], ["O", 0.4023, 0.707, 0.6762], ["O", 0.2769, 0.3748, 0.6729], ["Ge", 0.0435, 0.8353, 0.7147], ["Ge", 0.5248, 0.3138, 0.7102], ["O", 0.6388, 0.4632, 0.7339], ["O", 0.5061, 0.0133, 0.9655], ["O", 0.8357, 0.1619, 0.9653], ["O", 0.8259, 0.1594, 0.6206], ["O", 0.6161, 0.9408, 0.6621], ["O", 0.0053, 0.195, 0.8214], ["O", 0.5727, 0.5634, 0.866], ["Ge", 0.2035, 0.075, 0.8207], ["O", 0.8048, 0.1478, 0.8699], ["O", 0.3947, 0.2763, 0.8669], ["Ge", 0.8334, 0.557, 0.7449], ["O", 0.4084, 0.7838, 0.7461], ["O", 0.4522, 0.1393, 0.9143], ["Ge", 0.9156, 0.3831, 0.7006], ["O", 0.6285, 0.7909, 0.7771], ["O", 0.9086, 0.0079, 0.9227], ["O", 0.6597, 0.9993, 0.9168], ["O", 0.6892, 0.7117, 0.916], ["O", 0.4318, 0.5122, 0.7604], ["Ge", 0.5937, 0.4164, 0.646], ["Ge", 0.6233, 0.8337, 0.6915], ["Ge", 0.7711, 0.007, 0.9443], ["O", 0.2861, 0.2693, 0.8169], ["Al", 0.5534, 0.4497, 0.7706], ["O", 0.9597, 0.1632, 0.6627], ["O", 0.6649, 0.3423, 0.6219], ["Ge", 0.6487, 0.5677, 0.9416], ["Ge", 0.0501, 0.0594, 0.7585], ["O", 0.345, 0.6976, 0.6227], ["O", 0.9712, 0.001, 0.6215], ["Ge", 0.7065, 0.9716, 0.8819], ["O", 0.0861, 0.9331, 0.9093], ["O", 0.252, 0.5, 0.7207], ["O", 0.3464, 0.1621, 0.6206], ["O", 0.5795, 0.1918, 0.7228], ["Al", 0.288, 0.3799, 0.7381], ["Ge", 0.507, 0.6999, 0.7487], ["O", 0.6799, 0.8512, 0.619], ["O", 0.0095, 0.4242, 0.8523], ["O", 0.7282, 0.595, 0.7782], ["O", 0.1566, 0.6036, 0.921], ["O", 0.8966, 0.7418, 0.738], ["O", 0.9816, 0.5139, 0.9648], ["O", 0.1915, 0.7566, 0.7868], ["O", 0.9076, 0.5312, 0.7127], ["O", 0.1617, 0.86, 0.6207], ["Al", 0.9304, 0.3221, 0.6457], ["O", 0.3601, 0.0113, 0.7644], ["O", 0.18, 0.803, 0.7227], ["O", 0.8245, 0.8916, 0.8747], ["O", 0.341, 0.9292, 0.6657], ["Ge", 0.1468, 0.2196, 0.6542], ["O", 0.8024, 0.3038, 0.6714], ["O", 0.4869, 0.9054, 0.8129], ["Al", 0.76, 0.3684, 0.7982], ["O", 0.9136, 0.6639, 0.9168], ["Ge", 0.8923, 0.9347, 0.8377], ["Ge", 0.3, 0.8422, 0.8157], ["O", 0.2427, 0.2393, 0.9195], ["O", 0.9841, 0.4658, 0.6214], ["O", 0.6624, 0.0781, 0.7669], ["Ge", 0.4103, 0.2747, 0.9038], ["O", 0.7998, 0.647, 0.9653], ["O", 0.237, 0.7151, 0.8439], ["O", 0.4905, 0.992, 0.6196], ["O", 0.084, 0.0152, 0.7247], ["O", 0.7507, 0.9595, 0.8249], ["O", 0.6853, 0.852, 0.966], ["O", 0.3507, 0.6837, 0.9661], ["O", 0.7053, 0.5559, 0.67], ["O", 0.3483, 0.1653, 0.9659], ["O", 0.1593, 0.2575, 0.7635], ["O", 0.845, 0.6844, 0.6224], ["O", 0.1814, 0.3855, 0.9625], ["Ge", 0.894, 0.2489, 0.8389], ["O", 0.3139, 0.0055, 0.8284], ["Ge", 0.2624, 0.5477, 0.9404], ["O", 0.1499, 0.3133, 0.6221], ["O", 0.5712, 0.4203, 0.9183], ["Ge", 0.641, 0.9415, 0.7946], ["Al", 0.2756, 0.8265, 0.7537], ["O", 0.4982, 0.2911, 0.6733], ["Ge", 0.527, 0.6559, 0.8904], ["O", 0.7656, 0.2252, 0.8139], ["Al", 0.7994, 0.1013, 0.7393], ["Ge", 0.8143, 0.9973, 0.6408], ["Ge", 0.5334, 0.1383, 0.7586], ["Ge", 0.8448, 0.7236, 0.6588], ["O", 0.095, 0.0006, 0.7899], ["O", 0.5769, 0.6857, 0.7149], ["O", 0.5757, 0.2925, 0.7811], ["O", 0.8823, 0.0406, 0.7635], ["Ge", 0.2652, 0.0075, 0.6441], ["O", 0.5057, 0.5161, 0.9662], ["O", 0.3907, 0.5549, 0.9156], ["O", 0.3672, 0.2794, 0.7276], ["O", 0.5081, 0.4863, 0.6234], ["O", 0.9191, 0.2711, 0.7265], ["O", 0.7864, 0.8522, 0.6688], ["Ge", 0.7287, 0.5997, 0.8161], ["Al", 0.1532, 0.3072, 0.7999], ["Ge", 0.1019, 0.0706, 0.9306], ["O", 0.8609, 0.7657, 0.8275], ["O", 0.0736, 0.0188, 0.8481], ["Ge", 0.1841, 0.5344, 0.8381], ["O", 0.1967, 0.4841, 0.8032], ["O", 0.8705, 0.4556, 0.7691], ["Ge", 0.259, 0.5248, 0.6842], ["O", 0.1785, 0.0804, 0.6648], ["O", 0.0426, 0.0251, 0.9663], ["O", 0.5392, 0.8127, 0.8754], ["O", 0.0734, 0.4579, 0.675], ["O", 0.0062, 0.7941, 0.6775], ["Al", 0.8938, 0.8201, 0.9056], ["O", 0.5309, 0.4975, 0.8131], ["Ge", 0.4322, 0.8506, 0.6467], ["O", 0.3077, 0.4939, 0.8564], ["O", 0.1448, 0.8101, 0.9628], ["O", 0.6502, 0.3166, 0.9652], ["Ge", 0.4982, 0.1598, 0.9502]]}, "structure_after_r2scan": {"lattice_angstrom": [[9.228, 5.328, 0.0], [-9.228, 5.328, 0.0], [0.0, 0.0, 46.746]], "sites_fractional": [["Si", 0.9973, 0.4934, 0.5874], ["Si", 0.1653, 0.8347, 0.5857], ["Si", 0.9946, 0.9979, 0.586], ["Si", 0.162, 0.327, 0.5868], ["Si", 0.3357, 0.6716, 0.5876], ["Si", 0.335, 0.1622, 0.5852], ["Si", 0.5001, 0.4949, 0.5875], ["Si", 0.6678, 0.8333, 0.5841], ["Si", 0.5, 0.9975, 0.5846], ["Si", 0.6668, 0.3333, 0.5856], ["Si", 0.8356, 0.668, 0.587], ["Si", 0.8306, 0.1636, 0.5848], ["C", 0.1649, 0.665, 0.5743], ["C", 0.3333, 0.9974, 0.5717], ["C", 0.1666, 0.1635, 0.5734], ["C", 0.3323, 0.4988, 0.5756], ["C", 0.5002, 0.8315, 0.5717], ["C", 0.499, 0.3311, 0.5725], ["C", 0.6657, 0.6631, 0.5735], ["C", 0.8327, 0.9999, 0.5712], ["C", 0.6661, 0.1668, 0.5725], ["C", 0.8342, 0.5006, 0.5733], ["C", 0.9984, 0.8335, 0.5727], ["C", 0.9991, 0.3298, 0.5723], ["Si", 0.1662, 0.6661, 0.5332], ["Si", 0.3332, 0.9995, 0.5319], ["Si", 0.1663, 0.1659, 0.5326], ["Si", 0.3332, 0.5, 0.5334], ["Si", 0.4996, 0.8327, 0.532], ["Si", 0.4998, 0.3331, 0.5323], ["Si", 0.6663, 0.6653, 0.5327], ["Si", 0.8335, 0.0003, 0.5317], ["Si", 0.6667, 0.1669, 0.5322], ["Si", 0.8338, 0.5005, 0.5328], ["Si", 0.9994, 0.8332, 0.5324], ["Si", 0.9999, 0.3327, 0.5324], ["C", 0.1667, 0.5, 0.519], ["C", 0.3333, 0.8333, 0.519], ["C", 0.1667, 1.0, 0.519], ["C", 0.3333, 0.3333, 0.519], ["C", 0.5, 0.6667, 0.519], ["C", 0.5, 0.1667, 0.519], ["C", 0.6667, 0.5, 0.519], ["C", 0.8333, 0.8333, 0.519], ["C", 0.6667, 1.0, 0.519], ["C", 0.8333, 0.3333, 0.519], ["C", 0.0, 0.6667, 0.519], ["C", 0.0, 0.1667, 0.519], ["Si", 0.1667, 0.5, 0.4785], ["Si", 0.3333, 0.8333, 0.4785], ["Si", 0.1667, 1.0, 0.4785], ["Si", 0.3333, 0.3333, 0.4785], ["Si", 0.5, 0.6667, 0.4785], ["Si", 0.5, 0.1667, 0.4785], ["Si", 0.6667, 0.5, 0.4785], ["Si", 0.8333, 0.8333, 0.4785], ["Si", 0.6667, 1.0, 0.4785], ["Si", 0.8333, 0.3333, 0.4785], ["Si", 0.0, 0.6667, 0.4785], ["Si", 0.0, 0.1667, 0.4785], ["C", 0.1667, 0.6667, 0.465], ["C", 0.3333, 0.0, 0.465], ["C", 0.1667, 0.1667, 0.465], ["C", 0.3333, 0.5, 0.465], ["C", 0.5, 0.8333, 0.465], ["C", 0.5, 0.3333, 0.465], ["C", 0.6667, 0.6667, 0.465], ["C", 0.8333, 0.0, 0.465], ["C", 0.6667, 0.1667, 0.465], ["C", 0.8333, 0.5, 0.465], ["C", 0.0, 0.8333, 0.465], ["C", 0.0, 0.3333, 0.465], ["Si", 0.1667, 0.6667, 0.4246], ["Si", 0.3333, 0.0, 0.4246], ["Si", 0.1667, 0.1667, 0.4246], ["Si", 0.3333, 0.5, 0.4246], ["Si", 0.5, 0.8333, 0.4246], ["Si", 0.5, 0.3333, 0.4246], ["Si", 0.6667, 0.6667, 0.4246], ["Si", 0.8333, 0.0, 0.4246], ["Si", 0.6667, 0.1667, 0.4246], ["Si", 0.8333, 0.5, 0.4246], ["Si", 0.0, 0.8333, 0.4246], ["Si", 0.0, 0.3333, 0.4246], ["C", 1.0, 0.5, 0.4113], ["C", 0.1667, 0.8333, 0.4113], ["C", 0.0, 0.0, 0.4113], ["C", 0.1667, 0.3333, 0.4113], ["C", 0.3333, 0.6667, 0.4113], ["C", 0.3333, 0.1667, 0.4113], ["C", 0.5, 0.5, 0.4113], ["C", 0.6667, 0.8333, 0.4113], ["C", 0.5, 1.0, 0.4113], ["C", 0.6667, 0.3333, 0.4113], ["C", 0.8333, 0.6667, 0.4113], ["C", 0.8333, 0.1667, 0.4113], ["Si", 1.0, 0.5, 0.3708], ["Si", 0.1667, 0.8333, 0.3708], ["Si", 0.0, 0.0, 0.3708], ["Si", 0.1667, 0.3333, 0.3708], ["Si", 0.3333, 0.6667, 0.3708], ["Si", 0.3333, 0.1667, 0.3708], ["Si", 0.5, 0.5, 0.3708], ["Si", 0.6667, 0.8333, 0.3708], ["Si", 0.5, 1.0, 0.3708], ["Si", 0.6667, 0.3333, 0.3708], ["Si", 0.8333, 0.6667, 0.3708], ["Si", 0.8333, 0.1667, 0.3708], ["C", 0.1667, 0.6667, 0.3573], ["C", 0.3333, 0.0, 0.3573], ["C", 0.1667, 0.1667, 0.3573], ["C", 0.3333, 0.5, 0.3573], ["C", 0.5, 0.8333, 0.3573], ["C", 0.5, 0.3333, 0.3573], ["C", 0.6667, 0.6667, 0.3573], ["C", 0.8333, 0.0, 0.3573], ["C", 0.6667, 0.1667, 0.3573], ["C", 0.8333, 0.5, 0.3573], ["C", 0.0, 0.8333, 0.3573], ["C", 0.0, 0.3333, 0.3573], ["H", 0.1667, 0.6667, 0.3344], ["H", 0.3333, 0.0, 0.3344], ["H", 0.1667, 0.1667, 0.3344], ["H", 0.3333, 0.5, 0.3344], ["H", 0.5, 0.8333, 0.3344], ["H", 0.5, 0.3333, 0.3344], ["H", 0.6667, 0.6667, 0.3344], ["H", 0.8333, 0.0, 0.3344], ["H", 0.6667, 0.1667, 0.3344], ["H", 0.8333, 0.5, 0.3344], ["H", 0.0, 0.8333, 0.3344], ["H", 0.0, 0.3333, 0.3344], ["Si", 0.9968, 0.5004, 0.0002], ["Si", 0.1609, 0.8248, 0.9977], ["Si", 0.0053, 0.0053, 0.9995], ["Si", 0.1709, 0.344, 0.9981], ["Si", 0.3368, 0.6695, 0.001], ["Si", 0.334, 0.1672, 0.0008], ["Si", 0.5, 0.502, 0.0017], ["Si", 0.6704, 0.8388, 0.0004], ["Si", 0.5002, 0.0009, 0.001], ["Si", 0.6647, 0.3314, 0.001], ["Si", 0.8259, 0.6615, 1.0], ["Si", 0.8349, 0.1691, 0.0012], ["C", 0.1665, 0.6655, 0.0133], ["C", 0.3288, 0.9956, 0.0127], ["C", 0.1696, 0.1734, 0.0123], ["C", 0.3346, 0.5025, 0.0141], ["C", 0.5026, 0.8365, 0.0136], ["C", 0.5, 0.3342, 0.0143], ["C", 0.6663, 0.67, 0.0138], ["C", 0.8376, 0.003, 0.0137], ["C", 0.6671, 0.1671, 0.0143], ["C", 0.8305, 0.4989, 0.0138], ["C", 0.9975, 0.832, 0.0115], ["C", 0.0014, 0.3359, 0.0129], ["Si", 0.1666, 0.6666, 0.0536], ["Si", 0.3317, 0.9981, 0.0535], ["Si", 0.1673, 0.1686, 0.0534], ["Si", 0.333, 0.4998, 0.0541], ["Si", 0.5005, 0.8339, 0.054], ["Si", 0.4999, 0.3334, 0.0542], ["Si", 0.6668, 0.6677, 0.054], ["Si", 0.8342, 0.0003, 0.0539], ["Si", 0.6668, 0.1669, 0.0543], ["Si", 0.8325, 0.4995, 0.054], ["Si", 0.9995, 0.8328, 0.0531], ["Si", 0.0007, 0.3339, 0.0536], ["C", 0.1667, 0.5, 0.0672], ["C", 0.3333, 0.8333, 0.0672], ["C", 0.1667, 1.0, 0.0672], ["C", 0.3333, 0.3333, 0.0672], ["C", 0.5, 0.6667, 0.0672], ["C", 0.5, 0.1667, 0.0672], ["C", 0.6667, 0.5, 0.0672], ["C", 0.8333, 0.8333, 0.0672], ["C", 0.6667, 1.0, 0.0672], ["C", 0.8333, 0.3333, 0.0672], ["C", 0.0, 0.6667, 0.0672], ["C", 0.0, 0.1667, 0.0672], ["Si", 0.1667, 0.5, 0.1077], ["Si", 0.3333, 0.8333, 0.1077], ["Si", 0.1667, 1.0, 0.1077], ["Si", 0.3333, 0.3333, 0.1077], ["Si", 0.5, 0.6667, 0.1077], ["Si", 0.5, 0.1667, 0.1077], ["Si", 0.6667, 0.5, 0.1077], ["Si", 0.8333, 0.8333, 0.1077], ["Si", 0.6667, 1.0, 0.1077], ["Si", 0.8333, 0.3333, 0.1077], ["Si", 0.0, 0.6667, 0.1077], ["Si", 0.0, 0.1667, 0.1077], ["C", 0.1667, 0.6667, 0.1212], ["C", 0.3333, 0.0, 0.1212], ["C", 0.1667, 0.1667, 0.1212], ["C", 0.3333, 0.5, 0.1212], ["C", 0.5, 0.8333, 0.1212], ["C", 0.5, 0.3333, 0.1212], ["C", 0.6667, 0.6667, 0.1212], ["C", 0.8333, 0.0, 0.1212], ["C", 0.6667, 0.1667, 0.1212], ["C", 0.8333, 0.5, 0.1212], ["C", 0.0, 0.8333, 0.1212], ["C", 0.0, 0.3333, 0.1212], ["Si", 0.1667, 0.6667, 0.1616], ["Si", 0.3333, 0.0, 0.1616], ["Si", 0.1667, 0.1667, 0.1616], ["Si", 0.3333, 0.5, 0.1616], ["Si", 0.5, 0.8333, 0.1616], ["Si", 0.5, 0.3333, 0.1616], ["Si", 0.6667, 0.6667, 0.1616], ["Si", 0.8333, 0.0, 0.1616], ["Si", 0.6667, 0.1667, 0.1616], ["Si", 0.8333, 0.5, 0.1616], ["Si", 0.0, 0.8333, 0.1616], ["Si", 0.0, 0.3333, 0.1616], ["C", 1.0, 0.5, 0.1749], ["C", 0.1667, 0.8333, 0.1749], ["C", 0.0, 0.0, 0.1749], ["C", 0.1667, 0.3333, 0.1749], ["C", 0.3333, 0.6667, 0.1749], ["C", 0.3333, 0.1667, 0.1749], ["C", 0.5, 0.5, 0.1749], ["C", 0.6667, 0.8333, 0.1749], ["C", 0.5, 1.0, 0.1749], ["C", 0.6667, 0.3333, 0.1749], ["C", 0.8333, 0.6667, 0.1749], ["C", 0.8333, 0.1667, 0.1749], ["Si", 1.0, 0.5, 0.2154], ["Si", 0.1667, 0.8333, 0.2154], ["Si", 0.0, 0.0, 0.2154], ["Si", 0.1667, 0.3333, 0.2154], ["Si", 0.3333, 0.6667, 0.2154], ["Si", 0.3333, 0.1667, 0.2154], ["Si", 0.5, 0.5, 0.2154], ["Si", 0.6667, 0.8333, 0.2154], ["Si", 0.5, 1.0, 0.2154], ["Si", 0.6667, 0.3333, 0.2154], ["Si", 0.8333, 0.6667, 0.2154], ["Si", 0.8333, 0.1667, 0.2154], ["C", 0.1667, 0.6667, 0.2289], ["C", 0.3333, 0.0, 0.2289], ["C", 0.1667, 0.1667, 0.2289], ["C", 0.3333, 0.5, 0.2289], ["C", 0.5, 0.8333, 0.2289], ["C", 0.5, 0.3333, 0.2289], ["C", 0.6667, 0.6667, 0.2289], ["C", 0.8333, 0.0, 0.2289], ["C", 0.6667, 0.1667, 0.2289], ["C", 0.8333, 0.5, 0.2289], ["C", 0.0, 0.8333, 0.2289], ["C", 0.0, 0.3333, 0.2289], ["H", 0.1667, 0.6667, 0.2518], ["H", 0.3333, 0.0, 0.2518], ["H", 0.1667, 0.1667, 0.2518], ["H", 0.3333, 0.5, 0.2518], ["H", 0.5, 0.8333, 0.2518], ["H", 0.5, 0.3333, 0.2518], ["H", 0.6667, 0.6667, 0.2518], ["H", 0.8333, 0.0, 0.2518], ["H", 0.6667, 0.1667, 0.2518], ["H", 0.8333, 0.5, 0.2518], ["H", 0.0, 0.8333, 0.2518], ["H", 0.0, 0.3333, 0.2518], ["Ge", 0.0482, 0.6393, 0.9398], ["O", 0.6831, 0.9296, 0.7153], ["Ge", 0.4142, 0.4011, 0.8462], ["O", 0.7165, 0.4093, 0.8263], ["O", 0.4204, 0.6832, 0.6748], ["O", 0.287, 0.346, 0.6681], ["Ge", 0.0554, 0.7983, 0.7143], ["Ge", 0.5598, 0.2778, 0.7053], ["O", 0.6846, 0.429, 0.727], ["O", 0.5111, 0.0153, 0.9656], ["O", 0.8342, 0.1692, 0.9661], ["O", 0.8265, 0.1544, 0.6207], ["O", 0.6226, 0.9304, 0.6625], ["O", 0.0135, 0.1728, 0.8127], ["O", 0.5582, 0.5339, 0.8694], ["Ge", 0.202, 0.0391, 0.8183], ["O", 0.8517, 0.1192, 0.8672], ["O", 0.3891, 0.2483, 0.8666], ["Ge", 0.8627, 0.5236, 0.7474], ["O", 0.408, 0.7308, 0.7445], ["O", 0.4343, 0.1124, 0.9151], ["Ge", 0.9428, 0.361, 0.7008], ["O", 0.6394, 0.7586, 0.7763], ["O", 0.8922, 0.0278, 0.9195], ["O", 0.6591, 0.0156, 0.9153], ["O", 0.6938, 0.6792, 0.9178], ["O", 0.4466, 0.4757, 0.7577], ["Ge", 0.5847, 0.3987, 0.644], ["Ge", 0.6165, 0.797, 0.69], ["Ge", 0.7561, 0.0163, 0.9449], ["O", 0.2913, 0.2312, 0.8149], ["Al", 0.5608, 0.395, 0.7572], ["O", 0.9579, 0.1454, 0.6629], ["O", 0.6658, 0.334, 0.6207], ["Ge", 0.6418, 0.5325, 0.9438], ["Ge", 0.0612, 0.0231, 0.7564], ["O", 0.351, 0.6959, 0.6226], ["O", 0.9759, 0.0019, 0.6213], ["Ge", 0.7448, 0.967, 0.887], ["O", 0.0532, 0.8996, 0.9136], ["O", 0.2599, 0.4549, 0.7172], ["O", 0.3427, 0.1569, 0.6207], ["O", 0.5874, 0.1401, 0.7186], ["Al", 0.305, 0.3444, 0.7351], ["Ge", 0.5219, 0.6646, 0.7479], ["O", 0.6811, 0.8468, 0.6185], ["O", 0.9991, 0.3944, 0.8424], ["O", 0.712, 0.538, 0.7748], ["O", 0.1625, 0.5897, 0.9217], ["O", 0.9245, 0.7087, 0.7414], ["O", 0.9832, 0.4994, 0.9657], ["O", 0.1947, 0.7183, 0.7842], ["O", 0.9671, 0.5116, 0.7189], ["O", 0.1649, 0.8527, 0.6204], ["Al", 0.9412, 0.3185, 0.6445], ["O", 0.3698, 0.9667, 0.7619], ["O", 0.2026, 0.779, 0.7189], ["O", 0.8306, 0.8446, 0.8754], ["O", 0.3473, 0.9178, 0.665], ["Ge", 0.1389, 0.1914, 0.651], ["O", 0.8204, 0.3049, 0.6725], ["O", 0.4903, 0.8697, 0.8105], ["Al", 0.7423, 0.316, 0.7989], ["O", 0.9164, 0.6203, 0.9153], ["Ge", 0.88, 0.8728, 0.8377], ["Ge", 0.3034, 0.8081, 0.8131], ["O", 0.2209, 0.2109, 0.9168], ["O", 0.985, 0.4635, 0.6212], ["O", 0.675, 0.0422, 0.7651], ["Ge", 0.3926, 0.2458, 0.9035], ["O", 0.8004, 0.6334, 0.965], ["O", 0.2431, 0.6799, 0.841], ["O", 0.4964, 0.9931, 0.6192], ["O", 0.0989, 0.9799, 0.7228], ["O", 0.7649, 0.9284, 0.823], ["O", 0.6832, 0.8559, 0.9651], ["O", 0.3521, 0.6769, 0.9663], ["O", 0.6964, 0.5331, 0.6687], ["O", 0.3463, 0.1627, 0.9659], ["O", 0.1775, 0.2213, 0.7599], ["O", 0.8467, 0.6777, 0.622], ["O", 0.1832, 0.3752, 0.9629], ["Ge", 0.9012, 0.2083, 0.8337], ["O", 0.3094, 0.9657, 0.8267], ["Ge", 0.268, 0.5366, 0.9414], ["O", 0.1356, 0.3036, 0.6219], ["O", 0.5524, 0.3868, 0.9201], ["Ge", 0.649, 0.9084, 0.794], ["Al", 0.2821, 0.7824, 0.7513], ["O", 0.5026, 0.2593, 0.6702], ["Ge", 0.5381, 0.6429, 0.8934], ["O", 0.748, 0.1709, 0.8144], ["Al", 0.8071, 0.061, 0.7367], ["Ge", 0.8119, 0.9884, 0.6411], ["Ge", 0.5411, 0.0913, 0.7548], ["Ge", 0.8404, 0.7016, 0.6587], ["O", 0.1077, 0.9598, 0.7864], ["O", 0.5891, 0.652, 0.7137], ["O", 0.5792, 0.2487, 0.7751], ["O", 0.8915, 0.9982, 0.7593], ["Ge", 0.2715, 0.9976, 0.6434], ["O", 0.5019, 0.5072, 0.9667], ["O", 0.3916, 0.5408, 0.9162], ["O", 0.4199, 0.2698, 0.7284], ["O", 0.505, 0.478, 0.6228], ["O", 0.9296, 0.2291, 0.7237], ["O", 0.7835, 0.8305, 0.6678], ["Ge", 0.6982, 0.5482, 0.8125], ["Al", 0.176, 0.2836, 0.7959], ["Ge", 0.0702, 0.052, 0.9288], ["O", 0.8452, 0.7079, 0.8247], ["O", 0.0642, 0.9791, 0.8442], ["Ge", 0.1836, 0.4991, 0.8334], ["O", 0.2245, 0.4623, 0.7994], ["O", 0.8763, 0.4155, 0.7734], ["Ge", 0.2767, 0.4968, 0.6814], ["O", 0.1708, 0.0545, 0.6639], ["O", 0.0194, 0.0235, 0.9649], ["O", 0.5724, 0.8086, 0.8799], ["O", 0.0913, 0.4386, 0.6733], ["O", 0.9957, 0.7533, 0.6783], ["Al", 0.8837, 0.7585, 0.9038], ["O", 0.5139, 0.495, 0.8156], ["Ge", 0.446, 0.8512, 0.6452], ["O", 0.2763, 0.4371, 0.8559], ["O", 0.1413, 0.7975, 0.9626], ["O", 0.6467, 0.3189, 0.9653], ["Ge", 0.4948, 0.1572, 0.95]]}, "definitions": "The barrier for holes is the channel's valence edge less the insulator's, and that for electrons is the insulator's conduction edge less the channel's. By our own rule, the glass's valence edge passes over one filled level for every 20 anions, which in oxides usually puts it 0.2 to 0.7 eV under the highest, and with nitrogen can put it further. Its conduction edge passes over up to as many empty levels that are spread over fewer than ten atoms.", "run_times": ["r²SCAN and HSE06 on the channel's crystal (8 atoms): 8 s on 16 vCPUs (Intel Xeon).", "melt, quench and vibrations of the glass with PET-MAD, 6 runs (116 atoms): 2,200 to 2,791 s each on 4 vCPUs (AMD EPYC).", "r²SCAN relaxation of the glass in the DFT code, 6 runs (116 atoms): 243 to 450 s each on 16 vCPUs (Intel Xeon).", "levels of the glass in the DFT code, once with HSE06 and twice with dielectric-dependent PBE0, 6 runs (116 atoms): 543 to 1,738 s each on 16 vCPUs (Intel Xeon).", "melt and quench of the insulator on the channel with PET-MAD, 10 runs (296 atoms): 843 to 3,537 s each on 16 vCPUs (AMD EPYC, Intel Xeon).", "r²SCAN relaxation of the stack in the DFT code, 10 runs (392 atoms): 202 to 500 s each on 16 vCPUs (Intel Xeon)."]}